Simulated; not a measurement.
{"formula": "CaCu2Au4", "space_group": "I4/mmm", "property": "Bader charges", "method": {"name": "r²SCAN, with Bader's analysis of the density", "program": "our DFT code", "known_error": "In our tests on over 100 crystals, our DFT code's and VASP's mean charges of an element differed by 0.01 e in the median, and by about 0.3 e at most, in perchlorates, where our DFT code's match a calculation with all the electrons."}, "notes": ["A Bader charge is not an oxidation state: in a salt it's usually smaller, and in an alloy it also counts how the atoms share the space.", "Our own script averages the atoms' charges, and gives any maximum of the density on a bond between two like atoms of a non-metal or metalloid to those atoms.", "Electrons between the atoms, as in an electride, count as an atom's unless the density has a maximum there.", "The values leave out spin–orbit coupling."], "structure": {"cell": {"a": 6.89, "c": 5.198}, "sites": [["Ca", "2a", 0, 0, 0], ["Cu", "4d", 0, 0.5, 0.25], ["Au", "8h", 0.2984, 0.2984, 0]], "relaxed_in": "r²SCAN", "starting_structure": "a calculated one from the Alexandria database"}, "values": {"mean_charges_e": {"Ca": 1.47, "Cu": 0.29, "Au": -0.51}, "mean_basin_volumes_Å3": {"Ca": 12.5, "Cu": 12.5, "Au": 21.5}}, "ground_state": {"method": "r²SCAN", "program": "our DFT code", "energy_above_hull_meV_per_atom": 33, "magnetic_order": "none"}, "run_times": {"this_property": ["Our DFT code, r²SCAN single point with Bader charges (7 atoms, 720 k-points): 24 s on 4 vCPUs (AMD EPYC)."]}}